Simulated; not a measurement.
{"formula": "Cu6MnTaTe8", "space_group": "P-4m2", "property": "altermagnetism and spin splitting", "method": {"name": "r²SCAN+rVV10", "program": "dft", "known_error": "Its classing of a given order agreed with a second analysis for all 137 antiferromagnets in our tests, so it is as sure as the calculated order and structure."}, "notes": ["The values leave out spin–orbit coupling.", "The remaining notes are on the crystal's structure and ground state.", "r²SCAN+rVV10 can give a metal moments that are too large, or that the real one lacks, and can choose the wrong order."], "caution": "The crystal's structure or ground state is in some doubt; see the notes after the results.", "structure": {"cell": {"a": 8.298, "c": 5.886}, "sites": [["Cu", "1a", 0, 0, 0], ["Cu", "1b", 0.5, 0.5, 0], ["Cu", "4i", 0.249, 0.249, 0.5], ["Mn", "1c", 0.5, 0.5, 0.5], ["Ta", "1d", 0, 0, 0.5], ["Te", "4j", 0.2613, 0, 0.2385], ["Te", "4k", 0.2448, 0.5, 0.2442]], "relaxed_in": "r²SCAN+rVV10", "starting_structure": "a calculated one, made by putting other elements into a structure from the Materials Project or the Crystallography Open Database and relaxing it with the learned potential PET-OMat"}, "values": {"is_altermagnet": false, "largest_spin_moment_within_a_sphere_μB": 3.59}, "ground_state": {"method": "r²SCAN+rVV10", "program": "dft", "energy_above_hull_meV_per_atom": 29, "magnetic_order": "antiferromagnetic"}, "notes_on_the_results": {"notes": ["In the calculated order, spins are parallel out to 5.89 Å, and opposed in all of the Mn–Mn pairs at 8.30 Å and in all at 10.17 Å. The real crystal's pattern can be another.", "It isn't an altermagnet, since a translation takes one spin's atoms to the other's, which makes the two spins' bands the same at every k-point. None of the orders that were searched is one.", "The remaining notes are on the crystal's structure and ground state.", "The ground state's bands, in r²SCAN+rVV10, touch or overlap only slightly, and that functional can close a real gap.", "Spin–orbit coupling takes the ground state's density of states at the Fermi level from 0.15 to 0.20 per eV per atom."]}}